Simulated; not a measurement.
{"formula": "InAlP2", "space_group": "I-42d", "property": "point defect", "of": {"defect": "P vacancy"}, "method": {"name": "r²SCAN supercell at one k-point, searched from several starting structures in PBEsol, corrected for its size, and set against HSE06's band edges", "program": "VASP 6.6.1, with our DFT code for the band edges and the permittivity, and pydefect 0.10.1 for the correction", "known_error": "Seven anion vacancies' levels were 0.6 eV from measured ones on average; formation energies were 0.5 eV off for Schottky and Frenkel pairs, nearly all in halides, and a like calculation of neutral oxygen vacancies was 0.8 eV off."}, "notes": ["Charges from +3 to −3 were calculated, in a supercell of 48 atoms whose images lie 10.6 Å apart. There, at one mean-value k-point, away from Γ, VASP relaxed 19 defect structures with PBEsol, and then, with r²SCAN, the best at each charge that the defect held. A relaxation stops, often at its first step in the second functional, once it is predicted to gain under 4 meV more in the first or 8 meV in the second, and that gain is counted. One that runs out of steps may have up to 50 meV left. The size correction (after Kumagai and Oba) uses a static permittivity of 10.9 to 11.1 by axis.", "The remaining notes are on the crystal's structure and ground state.", "The gap in r²SCAN is typically 20 to 30% too narrow, by our tests."], "caution": "Some of these results are doubtful; see the notes after them.", "structure": {"cell": {"a": 5.691, "c": 11.327}, "sites": [["In", "4a", 0, 0, 0], ["Al", "4b", 0, 0, 0.5], ["P", "8d", 0.2773, 0.25, 0.125]], "relaxed_in": "r²SCAN", "starting_structure": "a calculated one from the Alexandria database"}, "values": {"host_band_gap_eV": 2.36, "stable_charges": [3, 1, -1], "further_charges_may_be_stable": true, "transition_levels": [{"charges": "+3/+1", "above_valence_band_eV": 0.2, "below_conduction_band_eV": 2.16}, {"charges": "+1/-1", "above_valence_band_eV": 1.54, "below_conduction_band_eV": 0.81}], "formation_energy_with_fermi_level_at_valence_band_top_eV": {"+3": 0.94, "+2": 1.28, "+1": 1.34, "0": 2.93, "-1": 4.42, "-2": 6.92, "-3": 9.36}, "formation_energy_with_fermi_level_in_mid_gap_eV": 2.51, "growth_for_these_energies": {"favours_the_defect": "most", "chemical_potentials_from_elements_at_0_K_eV": {"P": -0.76}, "in_equilibrium_with": ["elemental In", "solid AlP from the Materials Project"]}, "opposite_growth": {"chemical_potentials_from_elements_at_0_K_eV": {"P": 0.0}, "in_equilibrium_with": ["elemental P"], "adds_to_formation_energy_eV": 0.75}, "capture_of_a_carrier": {"charge_before": -1, "captures": "hole", "zero_phonon_line_eV": 1.49, "relaxation_energy_eV": 0.44, "mean_phonon_energy_meV": 21, "huang_rhys_factor": 20.7, "classical_barrier_to_nonradiative_capture_eV": 0.62, "emission_peak_if_radiative_eV": 1.05, "emission_width_at_300_K_eV": 0.37}}, "ground_state": {"method": "r²SCAN", "program": "our DFT code", "energy_above_hull_meV_per_atom": 0, "magnetic_order": "none"}, "notes_on_the_results": {"notes": ["Aligned by the mean electrostatic potential, HSE06's valence-band top lies 0.28 eV below r²SCAN's, and its conduction-band bottom 0.07 eV above r²SCAN's, whose gap is 2.00 eV with the supercell's settings. Unless it is said below, a deep level stays put while those edges move, so its depth changes by that edge's shift.", "The level (+3/+1) takes more than one electron at once (negative U), and there the charge +2 lies 0.15 eV higher. The level (+1/−1) takes more than one electron at once, but there the charge 0 lies 0.05 eV higher, so near that a negative U isn't shown.", "At a charge of +3, its 2 nearest Al (at first 2.37 Å away) move about 0.55 Å outwards, and its 2 nearest In (at first 2.55 Å away) move about 0.5 Å outwards. At a charge of +1, its 2 nearest Al (at first 2.37 Å away) move about 0.4 Å outwards, and its 2 nearest In (at first 2.55 Å away) move about 0.35 Å inwards. At a charge of −1, its 2 nearest Al (at first 2.37 Å away) move about 0.1 Å inwards, and its 2 nearest In (at first 2.55 Å away) move about 0.5 Å inwards.", "At a charge of −3 it or the atoms near it can rearrange, but the best such structure that was found misses being stable by 0.23 eV where it comes nearest: its 2 nearest Al (at first 2.37 Å away) move by 0.3 to 0.8 Å inwards, and its 2 nearest In (at first 2.55 Å away) move about 0.45 Å inwards.", "At a charge of −1 the defect can capture a hole from the valence-band top, which frees 1.49 eV. The atoms then move, by 5.2 amu^½ Å in mass-weighted distance, and give 0.44 eV to phonons, so the emission peaks at 1.05 eV. Of that relaxation, 0.05 eV is the correction for the cell's size, mostly for the ions' polarisation beyond it. The motion and its forces are only those within the cell. By the forces that set off that motion, the phonons' mean energy is 21 meV, and so the Huang–Rhys factor is 21. That makes the band 0.23 eV wide at half its height in the cold, and 0.37 eV at 300 K. The two states' parabolas cross 0.62 eV up, which is the classical barrier to capture without light. Any error in HSE06's gap passes into these energies. This capture is at the level (0/−1), 1.49 eV above the valence-band top and 0.87 eV below the conduction-band bottom. That isn't among the levels above, since the state at a charge of 0 misses being stable by 0.05 eV where it comes nearest. In that state, with one unpaired electron and 37% of the atoms' spin on two In, its 2 nearest Al (at first 2.37 Å away) move about 0.05 Å outwards, and its 2 nearest In (at first 2.55 Å away) move about 0.4 Å inwards. Stiff modes rule the phonons' mean energy, so the Huang–Rhys factor is a lower bound. In our tests in GaN, this method's emission peaks were 0.15 to 0.9 eV too low.", "That near the valence-band top, and at so high a charge, (+3/+1) may not lie in the gap at all, given the error of the correction for the cell's size.", "The size correction reaches 1.9 eV, so the energy at a charge of −3 is less sure. The level (+3/+1) lies inside r²SCAN's own valence band, and would leave the gap if it moved with that edge to HSE06's."]}, "run_times": {"this_property": ["Our DFT code, r²SCAN single point (8 atoms, 75 k-points): 5 s on 4 vCPUs (AMD EPYC).", "Our DFT code, HSE06 single point with band energies (8 atoms, 75 k-points, bands at 3 k-points): 38 s on 16 vCPUs (AMD EPYC).", "Our DFT code, r²SCAN single point with band energies (8 atoms, 5×5×5 k-mesh, bands at 4 k-points): 6 s on 4 vCPUs (AMD EPYC).", "Our DFT code, r²SCAN DFPT Γ-point phonons, permittivity and Born charges with their ground state (8 atoms, 75 k-points, 7×7×7 k-mesh for the density and further k-points of its own for the field's response): 26 s on 16 vCPUs (AMD EPYC).", "pydefect, finite-size charge corrections, 23 runs: 2 s each on 4 vCPUs (Intel Xeon), summing to 46 s.", "Its runs, timed or not, include those on the perfect crystal, and any on an element, but not those behind its hull of competing phases."]}}